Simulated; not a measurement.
{"formula": "In2Se3", "space_group": "Imm2", "property": "spin–orbit splittings at the band edges", "method": {"name": "r²SCAN with spin–orbit coupling", "program": "dft", "known_error": "In our tests on 11 semiconductors with no atom heavier than tellurium, r²SCAN's split-off energies were typically 5% under the measured ones (in Carrier and Wei, arXiv:cond-mat/0403409), while its gaps are usually too narrow, and its spin splittings have had only one test against measurement (Sakano et al., arXiv:1205.3005)."}, "notes": ["The bands, and so the gap, were made self-consistent with spin–orbit coupling, with no atom moved.", "Coordinates of k are in the reciprocal axes of the conventional cell."], "caution": "Some of these results are doubtful; see the notes after them.", "structure": {"cell": {"a": 4.084, "b": 12.31, "c": 5.777}, "sites": [["In", "4d", 0, 0.1584, 0], ["Se", "2a", 0, 0, 0.2767], ["Se", "4d", 0, 0.3473, 0.2102]], "relaxed_in": "r²SCAN+rVV10", "starting_structure": "a guess, made by putting other elements into another crystal's structure, and relaxing or resizing it with learned potentials"}, "values": {"r²SCAN_gap_without_the_coupling_eV": 0.67, "r²SCAN_gap_with_the_coupling_eV": 0.67, "valence_top_at": "zone-boundary point k = (0, 1, 0)", "conduction_bottom_at": "Γ", "valence_spin_splitting_meV": 0, "valence_spin_splitting_coefficient_α_eV_Å": "under 0.05", "conduction_spin_splitting_meV": 0, "conduction_spin_splitting_coefficient_α_eV_Å": 0.09}, "measured": ["Measured on In2Se3 (phase not stated): band gap 1.3 eV (indirect, bulk).", "Measured on In2Se3 (alpha, 3R rhombohedral, R3m): band gap 1.42 eV (single crystal, UV-vis absorption).", "Measured on In2Se3 (α): band gap 1.2 eV."], "ground_state": {"method": "r²SCAN+rVV10", "program": "dft", "energy_above_hull_meV_per_atom": 14, "magnetic_order": "none"}, "notes_on_the_results": {"notes": ["r²SCAN's gap with the coupling, 0.67 eV, is well under HSE06's with spin–orbit coupling, 1.13, which can make the spin splittings many times too large.", "Without the coupling, neither edge is a threefold level that lies clear of the other bands, so no split-off energy is given.", "Spins at the valence edge: the band's two branches lie within 1 meV of each other. Near the zone-boundary point k = (0, 1, 0) they have no splitting that is linear in k, or one with a coefficient under 0.05 eV Å.", "Spins at the conduction edge: the band's two branches lie within 1 meV of each other. Near Γ they part by 2αk, with a linear coefficient α of 0.09 eV Å across [0 0 1] and next to nothing along it. The spins turn the opposite way to k as k goes round the point, in Dresselhaus's pattern. Their component along any one axis makes up at most 57% of their squared length, with each direction of k weighted by its splitting squared. By the same measure, Rashba's pattern makes up 1%.", "The remaining notes are on the crystal's structure and ground state.", "The crystal lies 14 meV per atom above another structure of this formula, one built by analogy with a form of In₂S₃, in space group I4_1/amd.", "Another structure of this formula, a measured one (COD 2106380) in space group P6_1, lies 10 meV per atom below the crystal.", "At its size, the gap in r²SCAN+rVV10 is typically 20 to 40% too narrow, by our tests, and can be under half the real one."]}, "run_times": {"this_property": ["r²SCAN single point, 2 runs (5 atoms): 4 s (64 k-points) and 12 s (243 k-points) on 4 vCPUs.", "r²SCAN single point with band energies, 2 runs (5 atoms, 144 k-points): 8 s (bands at 8 k-points) and 21 s (bands at 163 k-points) on 4 vCPUs.", "r²SCAN+SOC single point with band energies (5 atoms, 120 k-points, with a search for the band edges over many further k-points): 13 s on 16 vCPUs (AMD EPYC).", "Together these used 6.5 vCPU-minutes."]}}